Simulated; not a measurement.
{"formula": "Mo2Co3Ga", "space_group": "P6_3/mmc", "property": "electric field gradients and quadrupole couplings", "method": {"name": "r²SCAN", "program": "dft", "known_error": "In our tests on 74 crystals, none a known magnet or with a U, 83 quadrupole couplings lay typically 10% from the measured ones, but small ones can be far off, and in four salts with nearly degenerate d orbitals Fe's Mössbauer splittings were mostly 1.6 to 3 times too large."}, "notes": ["The gradients are for atoms at rest. Vzz is the tensor's principal value of largest size. A coupling is the size of eQVzz/h, for the isotope's tabulated quadrupole moment Q (Stone, IAEA, INDC(NDS)-0833, 2021).", "The gradients are those of the magnetic state, whose order, uneven filling of the orbitals or slight distortion can give a site a gradient or an asymmetry that the structure's symmetry forbids. Where it makes a site's atoms differ, the largest is given. An NQR line leaves out the hyperfine field of that order, which would split it.", "The remaining notes are on the crystal's structure and ground state.", "r²SCAN puts the magnetic metals Cr, Fe and Co too low in energy beside many of their compounds, so one that has been made can seem unstable, most of all where that element is among its competing phases.", "r²SCAN can give a metal moments that are too large, or that the real one lacks, and can choose the wrong order."], "caution": "Some of these results are doubtful; see the notes after them.", "values": {"sites": {"Mo": {"Vzz_1e21_V_per_m2": -3.43, "asymmetry": 0.0, "isotope": "95Mo", "quadrupole_coupling_size_MHz": 1.82, "highest_NQR_line_MHz": 0.547}, "Co": {"Vzz_1e21_V_per_m2": -2.25, "asymmetry": 0.73, "isotope": "59Co", "quadrupole_coupling_size_MHz": 22.9, "highest_NQR_line_MHz": 4.63}, "Ga": {"Vzz_1e21_V_per_m2": -2.27, "asymmetry": 0.0, "Vzz_axis": "along c", "isotope": "69Ga", "quadrupole_coupling_size_MHz": 9.4, "highest_NQR_line_MHz": 4.7}}}, "structure": {"cell": {"a": 4.735, "c": 7.92}, "sites": [["Mo", "4f", "1/3", "2/3", 0.0683], ["Co", "6h", 0.8275, 0.655, 0.25], ["Ga", "2a", 0, 0, 0]], "relaxed_in": "r²SCAN", "starting_structure": "a calculated one, made by putting other elements into a structure from the Materials Project or the Crystallography Open Database and relaxing it with the learned potential PET-OMat"}, "ground_state": {"method": "r²SCAN", "program": "dft", "energy_above_hull_meV_per_atom": 80, "magnetic_order": "ferromagnetic"}, "notes_on_the_results": {"notes": ["By Löwdin's projections, Ga's p orbital along the axis of Vzz holds 0.97 electrons, and the two across it 0.94 each on average. These counts move charge from anions to cations, so they compare only between sites with like neighbours, and to about 0.03 electron. In our tests an imbalance of under 0.2 electron followed the gradient poorly.", "At Mo and Co, a coarser mesh of k-points may change the gradient by up to a quarter, or by 0.04 × 10²¹ V/m² where it is small."]}, "run_times": {"this_property": ["r²SCAN single point with electric field gradients, 2 runs (12 atoms, spin-polarised): 39 s (847 k-points) and 77 s (1,568 k-points) on 16 vCPUs (Intel Xeon).", "r²SCAN single point (12 atoms, 968 k-points, spin-polarised): 51 s on 16 vCPUs (Intel Xeon).", "Together these used 45 vCPU-minutes."]}}